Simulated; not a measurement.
{"formula": "Ba2SrRe2O9", "space_group": "R-3m", "property": "relaxed structure and formation energy", "method": {"name": "r²SCAN", "program": "dft", "known_error": "On oxides and halides in our tests, it missed measured formation enthalpies by 0.07 eV per atom and volumes by 1% on average. Its competing phases and elements may have used any of our builds. Put on one zero, their energies agreed within 0.13 meV per atom in nine of ten, but about one magnetic run in fifty ended in another state."}, "notes": ["A learned potential took the relaxation's first steps, and DFT finished it. No distortion of lower symmetry was looked for, except any that an order of spins or orbitals brings, so the crystal may be unstable against one.", "The values with spin–orbit coupling rest on a further run, with no atom moved and the spins started along c. All the others leave it out.", "The hull is built from a list of measured and predicted phases of these elements, in the same method. Most of those were relaxed by a learned potential and then loosely by DFT, which in a few left the potential's cell as it was.", "In our tests the cohesive energies of 22 transition metals missed by 0.4 eV per atom on average, and a compound carries its elements' errors in proportion.", "A label such as O1 counts that element's sites, in the structure's order.", "The formation energy is relative to bcc Ba, fcc Sr (ferromagnetic in r²SCAN, unlike the real metal; the moments lower that metal by about 8 meV per Sr atom), hcp Re and O₂ molecules.", "Our list of phases has no other structure of this formula, so none was compared.", "Without a U, r²SCAN can turn an insulating oxide or halide with moments into a metal.", "The magnetic orders were compared without spin–orbit coupling, which is strong on Re, and can change which is lowest.", "r²SCAN can give a metal moments that are too large, or that the real one lacks, and can choose the wrong order."], "caution": "Some of these results are doubtful; see the notes after them.", "values": {"formation_energy_eV_per_atom": -2.518, "energy_above_hull_meV_per_atom": 0, "cohesive_energy_eV_per_atom": 5.84, "band_gap_eV": 0.0, "states_at_fermi_level_per_eV_per_atom": 0.3, "unenhanced_sommerfeld_coefficient_mJ_per_K2_per_mol_of_atoms": 0.7, "density_g_per_cm3": 7.66, "volume_Å3_per_atom": 13.61, "magnetic_order": "antiferromagnetic", "kind_of_order_is_decided_in_this_method": true, "net_moment_μB_per_formula_unit": 0.0, "formation_energy_with_spin_orbit_eV_per_atom": -2.514, "band_gap_with_spin_orbit_eV": 0.0, "states_at_fermi_level_with_spin_orbit_per_eV_per_atom": 0.28, "dimensions_of_bonding": 3, "is_polar": false, "nearest_neighbours_Å": {"Re–O": 1.83, "Sr–O": 2.71, "Ba–O": 2.81}, "neighbours": {"Ba": "12 O (3 at 2.81, 6 at 2.85 and 3 at 3.03 Å) [BaO₁₂ anticuboctahedron]", "Sr": "12 O (6 at 2.71 and 6 at 2.82 Å) [SrO₁₂ cuboctahedron]", "Re": "6 O (3 at 1.83 and 3 at 2.02 Å) [ReO₆ octahedron, uneven bonds, angles 88 to 96°]", "O1": "2 Re at 2.02 Å (180° apart), 2 Sr at 2.82 Å and 2 Ba at 3.03 Å", "O2": "1 Re at 1.83 Å, 1 Sr at 2.71 Å and 3 Ba (1 at 2.81 and 2 at 2.85 Å)"}, "shortest_distances_of_other_pairs_Å": {"Sr–Re": 3.46, "Ba–Re": 3.52, "Ba–Ba": 3.73}, "lowest_mixture_of_other_formulas": [{"formula": "Ba3Re2O9", "space_group": "R-3m", "share_of_atoms": 0.636, "formation_energy_eV_per_atom": -2.509, "structure_is_from": "the Materials Project"}, {"formula": "Sr5Re2O12", "space_group": "R-3c", "share_of_atoms": 0.206, "formation_energy_eV_per_atom": -2.682, "structure_is_from": "the Materials Project"}, {"formula": "SrReO3", "space_group": "C2/m", "share_of_atoms": 0.087, "formation_energy_eV_per_atom": -2.375, "structure_is_by_analogy": true}, {"formula": "BaRe2O8", "space_group": "P31m", "share_of_atoms": 0.071, "formation_energy_eV_per_atom": -2.205, "structure_is_by_analogy": true}], "energy_above_that_mixture_meV_per_atom": -6}, "structure": {"cell": {"a": 5.632, "c": 20.808}, "sites": [["Ba", "6c", 0, 0, 0.2106], ["Sr", "3a", 0, 0, 0], ["Re", "6c", 0, 0, 0.3907], ["O", "9e", 0.5, 0, 0], ["O", "18h", 0.1612, 0.8388, 0.5643]], "relaxed_in": "r²SCAN", "before_relaxation": {"source": "a calculated one, made by putting other elements into a structure from the Materials Project or the Crystallography Open Database and relaxing it with the learned potential PET-OMat", "space_group": "R-3m", "cell": {"a": 5.724, "c": 21.018}, "sites": [["Ba", "6c", 0, 0, 0.2108], ["Sr", "3a", 0, 0, 0], ["Re", "6c", 0, 0, 0.3901], ["O", "9e", 0.5, 0, 0], ["O", "18h", 0.1607, 0.8393, 0.5648]]}}, "notes_on_the_results": {"notes": ["The states at the Fermi level are averaged over about 0.1 eV. Its bands overlap so little that this average may be what gives it most of them, so they and the Sommerfeld coefficient are only rough.", "Through its 12 O, Ba shares faces with 3 Ba, 4 Sr and 4 Re, and corners with 9 Ba and 3 Re. Through its 12 O, Sr shares faces with 8 Ba and 6 Re, and corners with 6 Sr. Through its 6 O, Re shares faces with 4 Ba and 3 Sr, and corners with 3 Ba and 3 Re (Re–O–Re 180°).", "The relaxed crystal is itself among the listed phases, one from our own calculations.", "In its magnetic order, a distortion strains the crystal by up to 0.3% and shifts atoms by up to 0.02 Å, which is averaged out in the structure that is given.", "It has no gap, as the valence and conduction bands overlap, by at least 0.10 eV.", "With spin–orbit coupling it has no gap, as the valence and conduction bands overlap by at least 0.09 eV. Without it there is none, as they overlap by at least 0.10 eV. The two overlaps come from different k-points, so a change in them needn't all be the coupling's.", "Spin–orbit coupling takes its largest spin moment from 0.30 to 0.20 μB."]}, "run_times": {"relaxation_and_ground_state": ["r²SCAN single point, 9 runs: from 9 s (14 atoms, 108 k-points, light settings) to 48 s (28 atoms, 50 k-points, spin-polarised, light settings) on 4 vCPUs (Intel Xeon), summing to 3.4 min.", "r²SCAN single point, 13 runs: from 11 s (14 atoms, 256 k-points, spin-polarised, light settings) to 7.0 min (56 atoms, 256 k-points, spin-polarised) on 16 vCPUs, summing to 13 min.", "r²SCAN relaxation, 10 runs: from 11 s (14 atoms, 245 k-points, spin-polarised, 5 steps) to 5.7 min (56 atoms, 60 k-points, spin-polarised, 7 steps) on 16 vCPUs, summing to 22 min.", "r²SCAN single point with band energies, 3 runs (56 atoms, 256 k-points, spin-polarised): from 5.6 min (bands at 83 k-points) to 9.3 min (bands at 196 k-points) on 16 vCPUs, summing to 22 min.", "r²SCAN single point with density of states (56 atoms, 32 k-points, 256-point k-mesh for the density of states, spin-polarised): 4.0 min on 16 vCPUs (Intel Xeon).", "r²SCAN+SOC single point with density of states (56 atoms, 32 k-points, 256-point k-mesh for the density of states): 12 min on 16 vCPUs (Intel Xeon).", "r²SCAN+SOC single point with band energies (56 atoms, 32 k-points, bands at 15 k-points): 5.2 min on 16 vCPUs (Intel Xeon).", "Together these used 21 vCPU-hours."]}}